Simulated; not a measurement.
{"formula": "Sr2ScNbO6", "space_group": "C2/m", "property": "Seebeck coefficient against doping and temperature", "of": {"carriers": "electrons"}, "method": {"name": "Boltzmann equation at a constant relaxation time, on r²SCAN's bands with spin–orbit coupling", "program": "The DFT code and BoltzTraP2 26.3.1", "known_error": "In our only tests with gaps over 1 eV in r²SCAN, on three oxides and TiCoSb, whose gaps reach 2.2 eV, it fell short of all 14 measured coefficients, typically by a third."}, "notes": ["BoltzTraP2 interpolated the bands from 469 k-points that symmetry leaves distinct, and misses further points near the edges by about 1 meV.", "Each mass is that of one parabolic band with as many electrons and the same conductivity or Seebeck coefficient.", "The values without an axis are for grains of all orientations side by side. In so low a symmetry the axes are the conductivity's principal ones, which are found anew at each doping and temperature.", "While one sign of carrier conducts, the coefficient depends on how the relaxation time changes with energy, and not on its length. The second set of values has scattering in proportion to the density of states, which in doped crystals missed measurements by more, nearly always falling short, and sometimes had the wrong sign.", "Doping only moves the Fermi level in the static crystal's bands, which is crude at 10²¹ per cm³. Phonon drag and polarons are left out, and whether the crystal can be so doped or so heated isn't calculated.", "The remaining notes are on the crystal's structure and ground state.", "In a wide-gap oxide of Ti, V, Nb, Ta, Mo or W, the gap in r²SCAN is typically 0 to 15% below the measured edge of absorption, by our tests."], "structure": {"cell": {"a": 9.852, "b": 5.699, "c": 5.731, "beta": 125.46}, "sites": [["Sr", "4i", 0.2498, 0, 0.7438], ["Sc", "2a", 0, 0, 0], ["Nb", "2d", 0, 0.5, 0.5], ["O", "4i", 0.2569, 0, 0.1907], ["O", "8j", 0.0355, 0.2555, 0.2926]], "relaxed_in": "r²SCAN", "starting_structure": "a calculated one from the Open Quantum Materials Database"}, "values": {"net_doping_per_cm3": [1e+18, 1e+19, 1e+20, 1e+21], "seebeck_coefficient_microvolt_per_K": {"300 K": [-562, -367, -196, -91], "600 K": [-701, -504, -313, -147], "900 K": [-764, -566, -369, -184]}, "seebeck_coefficient_with_scattering_by_density_of_states_microvolt_per_K": {"300 K": [-468, -273, -104, -48], "600 K": [-593, -396, -210, -94], "900 K": [-675, -478, -286, -134]}, "seebeck_coefficient_by_axis_microvolt_per_K": {"best conducting": {"300 K": [-554, -359, -185, -78], "600 K": [-683, -485, -294, -134], "900 K": [-747, -549, -353, -173]}, "second": {"300 K": [-559, -364, -190, -81], "600 K": [-689, -492, -300, -137], "900 K": [-752, -554, -358, -175]}, "third": {"300 K": [-669, -478, -329, -139], "600 K": [-805, -606, -406, -190], "900 K": [-824, -626, -426, -217]}}, "conductivity_over_relaxation_time_1e18_per_ohm_m_s": {"300 K": [0.034, 0.33, 3.2, 30], "600 K": [0.031, 0.31, 3.1, 29], "900 K": [0.029, 0.29, 2.9, 28]}, "conductivity_over_relaxation_time_by_axis_1e18_per_ohm_m_s": {"best conducting": {"300 K": [0.052, 0.52, 4.9, 38], "600 K": [0.043, 0.43, 4.1, 35], "900 K": [0.037, 0.37, 3.6, 33]}, "second": {"300 K": [0.044, 0.44, 4.2, 35], "600 K": [0.038, 0.38, 3.7, 33], "900 K": [0.034, 0.34, 3.3, 31]}, "third": {"300 K": [0.0048, 0.049, 0.58, 17], "600 K": [0.012, 0.12, 1.3, 19], "900 K": [0.017, 0.17, 1.7, 20]}}, "fermi_level_above_the_conduction_band_bottom_eV": {"300 K": [-0.1, -0.03, 0.04, 0.16], "600 K": [-0.27, -0.15, -0.02, 0.14], "900 K": [-0.46, -0.29, -0.1, 0.11]}, "conductivity_mass_in_electron_masses": {"300 K": [0.84, 0.84, 0.87, 0.94], "600 K": [0.91, 0.91, 0.92, 0.97], "900 K": [0.97, 0.97, 0.97, 1.0]}, "seebeck_mass_in_electron_masses": {"300 K": [1.7, 1.7, 2.0, 3.2], "600 K": [2.5, 2.5, 2.6, 3.0], "900 K": [2.7, 2.7, 2.7, 2.8]}, "highest_power_factor_over_relaxation_time_1e10_W_per_m_K2_s": {"300 K": 25, "600 K": 63, "900 K": 95}, "doping_at_that_power_factor_per_cm3": {"300 K": 1e+21, "600 K": 1e+21, "900 K": 1e+21}, "seebeck_coefficient_at_that_power_factor_microvolt_per_K": {"300 K": -91, "600 K": -147, "900 K": -184}, "with_a_coefficient_of_at_least_100_microvolt_per_K": {"highest_power_factor_over_relaxation_time_1e10_W_per_m_K2_s": {"300 K": 24}, "doping_at_that_power_factor_per_cm3": {"300 K": 8e+20}, "seebeck_coefficient_at_that_power_factor_microvolt_per_K": {"300 K": -101}}, "gap_of_these_bands_eV": 3.47}, "ground_state": {"method": "r²SCAN", "program": "dft", "energy_above_hull_meV_per_atom": 0, "magnetic_order": "none"}, "notes_on_the_results": {"notes": ["The bands have a gap of 3.47 eV, against a gap of 3.48 eV without spin–orbit coupling.", "Within 0.3 eV of their bottom, the conduction bands have minima at Γ (one valley), at Γ (one valley, 0.09 eV higher) and at Γ (one valley, 0.16 eV higher).", "The highest power factor is sought among the dopings of 10¹⁷ to 10²¹ per cm³ that give the coefficient the carriers' own sign, and leave the Fermi level within 0.5 eV of the gap. At 300, 600 and 900 K it is still rising at one of those limits. At 300 K its coefficient is under 100 μV/K in size, so the carriers' own conduction of heat would leave a poor thermoelectric."]}, "run_times": {"this_property": ["r²SCAN+SOC single point with band energies, 3 runs (10 atoms, 4×4×4 k-mesh): from 17 s (bands at 88 k-points) to 36 s (bands at 287 k-points) on 16 vCPUs (AMD EPYC), summing to 70 s.", "BoltzTraP2, band interpolation and Boltzmann transport (10 atoms, 12 bands, 469 irreducible k-points): 9 s on 4 vCPUs (Intel Xeon).", "BoltzTraP2, band interpolation and search for valleys (10 atoms, 12 bands, 469 irreducible k-points): 7 s on 4 vCPUs (AMD EPYC).", "Together these used 20 vCPU-minutes."]}}